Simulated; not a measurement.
{"formula": "Al4SnO7", "space_group": "Pmn2_1", "property": "Pockels effect", "method": {"name": "r²SCAN perturbation theory for χ⁽²⁾, the Raman tensors, the Born charges and the vibrations at Γ, in a clamped cell at 0 K and at low optical frequency", "program": "The DFT code, with our own scripts for combining those by Veithen, Gonze and Ghosez's formula", "known_error": "In our tests on ten bulk crystals with gaps over 1.5 eV in r²SCAN, a main entry was typically 16% from the measured one and 0.6 to 1.3 times it, but three or four times off against films of AlN and GaN, and other entries were rougher."}, "notes": ["r is in Voigt's notation, with x, y and z along a, b and c. Symmetry gives the entries that aren't listed, and all change sign in the inverted crystal.", "Each largest value is over all polarisations of the light and directions of the field. The field's sense, which isn't given, is the one that makes r positive, and its parts' signs follow that.", "A field E changes the refractive index n by −n³rE/2.", "Where a cation has a lone pair, as Pb, Bi and Sn can, r²SCAN can greatly overstate the polar distortion, as it did in PbTiO₃ and Sn₂P₂S₆.", "The values leave out spin–orbit coupling.", "The remaining notes are on the crystal's structure and ground state.", "The gap in r²SCAN is typically 20 to 30% too narrow, by our tests."], "values": {"largest_r_pm_per_V": 2.41, "largest_n3r_pm_per_V": 12.5, "largest_n3r_over_the_permittivity_along_the_field_pm_per_V": 1.93, "of_the_largest_r": {"light_polarised": "at θ = 38° from z and φ = 90° from x", "field": "at θ = 43° from z and φ = 90° from x", "electrons_part_pm_per_V": 0.0, "ions_part_pm_per_V": 2.41, "clamped_permittivity_along_the_field": 6.96, "vibrations_that_give_most": [{"frequency_cm-1": 131, "part_pm_per_V": 1.04, "kinetic_energy": "62% on Sn, 21% on O and 17% on Al"}, {"frequency_cm-1": 151, "part_pm_per_V": 0.51, "kinetic_energy": "50% on Sn, 28% on O and 22% on Al"}, {"frequency_cm-1": 142, "part_pm_per_V": 0.41, "kinetic_energy": "83% on O"}]}, "of_the_largest_n3r_over_the_permittivity": {"light_polarised": "at θ = 33° from z and φ = 90° from x", "field": "at θ = 22° from z and φ = 90° from x", "refractive_index": 1.726, "r_pm_per_V": 2.28, "electrons_part_pm_per_V": -0.1, "ions_part_pm_per_V": 2.38, "clamped_permittivity_along_the_field": 6.08, "vibrations_that_give_most": [{"frequency_cm-1": 151, "part_pm_per_V": 0.67, "kinetic_energy": "50% on Sn, 28% on O and 22% on Al"}, {"frequency_cm-1": 131, "part_pm_per_V": 0.54, "kinetic_energy": "62% on Sn, 21% on O and 17% on Al"}]}, "r_pm_per_V": {"r33": -2.07, "r42": -1.68, "r13": -1.34, "r51": -1.33, "r23": -1.3}, "electrons_parts_pm_per_V": {"r33": 0.28, "r42": -0.15, "r13": -0.05, "r51": -0.05, "r23": -0.14}, "ions_parts_pm_per_V": {"r33": -2.35, "r42": -1.53, "r13": -1.29, "r51": -1.28, "r23": -1.16}, "refractive_indices_for_light_polarised": {"along a": 1.761, "along b": 1.758, "along c": 1.713}}, "structure": {"cell": {"a": 12.64, "b": 5.177, "c": 4.966}, "sites": [["Al", "4b", 0.1207, 0.1699, 0], ["Al", "4b", 0.2443, 0.6732, 0.0139], ["Sn", "2a", 0, 0.6663, 0.3401], ["O", "2a", 0, 0.3104, 0.1005], ["O", "4b", 0.1237, 0.8375, 0.0835], ["O", "4b", 0.1479, 0.1957, 0.6646], ["O", "4b", 0.2199, 0.3643, 0.1676]], "relaxed_in": "r²SCAN", "starting_structure": "a calculated one from the Alexandria database"}, "ground_state": {"method": "r²SCAN", "program": "dft", "energy_above_hull_meV_per_atom": 110, "magnetic_order": "none"}, "notes_on_the_results": {"notes": ["The electrons' response keeps r²SCAN's own gap, which is about 4.0 eV on its k-mesh, though a mesh can miss the band edges. The cell is clamped, as above its acoustic resonances, so the part that a piezoelectric strain adds is left out.", "The product n³r is largest for about the same light and field as r."]}, "run_times": {"this_property": ["r²SCAN DFPT Raman tensors and χ⁽²⁾ with their ground state (24 atoms, 24 k-points, 50-point k-mesh for the density and further k-points of its own for the field's response): 48 s on 16 vCPUs (AMD EPYC).", "r²SCAN DFPT Γ-point phonons, permittivity and Born charges with their ground state (24 atoms, 32 k-points, further k-points of its own for the field's response): 62 s on 16 vCPUs (AMD EPYC).", "Together these used 29 vCPU-minutes."]}}